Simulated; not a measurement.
{"formula": "PtCu2Au6", "space_group": "C2/m", "property": "optical response and colour of a metal", "method": {"name": "r²SCAN", "program": "dft", "known_error": "In our tests on 21 metals, its reflectance near 633 nm missed the measured one by 4 percentage points in the median, but by 19 to 28 in copper, TiN and AuAl₂, and in an earlier test by 38 in VN."}, "notes": ["The spectrum is that of independent particles, without local fields or spin–orbit coupling. The free electrons' damping isn't calculated, but taken as 0.1 eV. The transitions between bands are smeared by 0.1 eV, and their lifetimes, which would smooth peaks and dips, are left out.", "A reflectance is a flat surface's at normal incidence, and the colour is that of its mirror reflection in daylight. They and ε are means over polarisations. The film is free-standing and has that mean ε, and the sunlight is AM1.5G. The sphere is far smaller than the wavelength, and a value for a range is a mean over photon energy.", "r²SCAN puts the filled d bands of Cu and Au too high, so any transitions from them begin too low, in a true metal by some tenths of an eV.", "The lowest plasmon is taken as the first energy at which ε₁ rises through zero with an ε₂ under 2, or under 5 if that zero is sharp."], "values": {"unscreened_plasma_energy_of_free_electrons_eV": 7.03, "least_unscreened_plasma_energy_over_polarisations_eV": 6.66, "polarisation_of_plasmon_and_onset": "none, as they are those of the mean ε", "lowest_plasmon_eV": null, "interband_onset_eV": null, "reflectance_percent": {"450 nm": 52, "550 nm": 58, "633 nm": 63, "650 nm": 65}, "permittivity_at_633_nm": {"ε1": -8.6, "ε2": 12}, "interband_ε2": {"0.5 eV": 47, "0.75 eV": 29, "1 eV": 15, "1.25 eV": 12, "1.5 eV": 12, "2 eV": 12, "3 eV": 8.9, "5 eV": 5.2}, "plasmonic_quality_−ε1/ε2_at_633_nm": 0.69, "colour_CIELAB": {"L*": 81, "a*": 1, "b*": 7, "C*": 7}, "sunlight_absorbed_by_an_opaque_piece_percent": 29, "daylight_through_a_10_nm_film_percent": 34, "width_of_hyperbolic_range_eV": 0.0, "absorption_of_a_small_sphere_in_water_um2_per_um3": {"400 to 700 nm": 24, "700 to 1350 nm": 4.3}, "mean_interband_ε2_from_800_to_2500_nm": 20}, "structure": {"cell": {"a": 9.039, "b": 4.04, "c": 8.463, "beta": 111.63}, "sites": [["Pt", "2a", 0, 0, 0], ["Cu", "4i", 0.3416, 0, 0.4436], ["Au", "4i", 0.0207, 0, 0.3481], ["Au", "4i", 0.3185, 0, 0.7599], ["Au", "4i", 0.3385, 0, 0.1171]], "relaxed_in": "r²SCAN", "starting_structure": "a calculated one from the Alexandria database"}, "ground_state": {"method": "r²SCAN", "program": "dft", "energy_above_hull_meV_per_atom": 48, "magnetic_order": "none"}, "notes_on_the_results": {"notes": ["The free electrons' plasma energy is 7.03 eV (7.3 at 7° from a, 7.1 along b and 6.7 nearly perpendicular to the ab plane). The mean ε₁ first rises through zero at 5.51 eV, but with an ε₂ of 4.7 that is too damped to count as a plasmon. With such a loss a zero counts only if its width is under a fifth of its energy, and this one's width is 5.10 eV. The mean ε has no plasmon up to 24 eV.", "The mean ε₂ of the transitions between bands is already over 1 at 0.3 eV, the lowest energy that is looked at, so no onset is given.", "At 633 nm, depending on the polarisation, the reflectance runs from 62 to 65%, a contrast of 3 points.", "The absorption of a small sphere of it in water has no strong, clear peak between 0.5 and 5 eV, but rises to 78 μm² per μm³ by 5 eV. The sphere's plasmon needs ε₁ near −3.5 and a small ε₂.", "From 5.45 eV to 5.55 eV, ε₁ is negative for one polarisation and positive for another. But to count as hyperbolic it has to be larger in size than ε₂ in both, and no such range is 0.05 eV wide. Within that stretch it comes nearest at 5.51 eV, where ε is −0.09 + 4.6i at 12° from c and 0.10 + 4.7i along b."]}, "run_times": {"this_property": ["r²SCAN single point with independent-particle optics (9 atoms, 480 k-points, 240-point k-mesh for the optics, 137 bands, k·p interpolation between the k-points): 48 s on 16 vCPUs (Intel Xeon)."]}}